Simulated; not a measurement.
{"formula": "Mg5MnO6", "space_group": "C2/m", "property": "Bader charges", "method": {"name": "r²SCAN+U (U = 1.7 eV on Mn), with Bader's analysis of the density", "program": "our DFT code", "known_error": "In our tests on over 100 crystals, our DFT code's and VASP's mean charges of an element differed by 0.01 e in the median, and by about 0.3 e at most, in perchlorates, where our DFT code's match a calculation with all the electrons."}, "notes": ["A Bader charge is not an oxidation state: in a salt it's usually smaller, and in an alloy it also counts how the atoms share the space.", "Our own script averages the atoms' charges, and gives any maximum of the density on a bond between two like atoms of a non-metal or metalloid to those atoms.", "The remaining notes are on the crystal's structure and ground state.", "In our tests on oxides of divalent Mn or Ni, the gap in r²SCAN with a U was mostly too narrow, by up to 1.8 eV.", "r²SCAN+U can choose the wrong magnetic order, or give one to a crystal that really has none."], "structure": {"cell": {"a": 5.209, "b": 9.019, "c": 5.207, "beta": 109.53}, "sites": [["Mg", "2a", 0, 0, 0], ["Mg", "4g", 0, 0.3334, 0], ["Mg", "4h", 0, 0.167, 0.5], ["Mn", "2d", 0, 0.5, 0.5], ["O", "4i", 0.2433, 0, 0.7576], ["O", "8j", 0.244, 0.1712, 0.2464]], "relaxed_in": "r²SCAN+U (U = 1.7 eV on Mn)", "starting_structure": "a calculated one from the Alexandria database"}, "values": {"mean_charges_e": {"Mg": 1.75, "Mn": 1.46, "O": -1.7}, "mean_basin_volumes_Å3": {"Mg": 4.5, "Mn": 9.2, "O": 13.9}}, "ground_state": {"method": "r²SCAN+U", "program": "our DFT code", "energy_above_hull_meV_per_atom": 16, "magnetic_order": "antiferromagnetic"}, "run_times": {"this_property": ["Our DFT code, r²SCAN+U single point with Bader charges (24 atoms, 144 k-points, spin-polarised): 34 s on 16 vCPUs (AMD EPYC)."]}}